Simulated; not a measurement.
{"series": "Sn on C in 3C-SiC", "what_changes": "the dopant's concentration, and with it the shape of its ordered array", "about": "These values are gathered from the members' own records, and the series may have further members that aren't given here. A pair of members is compared in the methods that have both. The methods disagree on it if two put it in opposite orders, each by more than any stated margin, and it's otherwise too close to tell if one is within that margin. Signs are counted likewise. A percentage is null where the mean size is within the margin. Agreement between methods doesn't show that they're right.", "quantities": [{"quantity": "free electrons for each dopant, with holes negative", "methods_and_checks": ["Plane-wave PAW calculations in VASP 6.6.1 (our patched build) of ordered supercells with the undoped lattice, on r²SCAN's structures (with rVV10 in a layered host), with no spin–orbit coupling. Our own script unfolds their bands onto the host's."], "members": [{"member": "0.926% of the C sites (4.5×10²⁰ cm⁻³)", "note": "In r²SCAN, TASK and LAK other states lie between the host's edges, so the cell's own gap is narrower.", "r²SCAN": 0.0, "TASK": 0.0, "LAK": 0.0}, {"member": "1.56% of the C sites (7.6×10²⁰ cm⁻³)", "note": "In HSE06, r²SCAN, TASK and LAK other states lie between the host's edges, so the cell's own gap is narrower.", "HSE06": 0.0, "r²SCAN": 0.0, "TASK": 0.0, "LAK": 0.0}, {"member": "3.12% of the C sites (1.5×10²¹ cm⁻³)", "note": "In HSE06, r²SCAN, TASK and LAK a band edge isn't well defined.", "HSE06": 0.0, "r²SCAN": 0.0, "TASK": 0.0, "LAK": 0.0}, {"member": "3.7% of the C sites (1.8×10²¹ cm⁻³)", "note": "In HSE06, r²SCAN, TASK and LAK a band edge isn't well defined.", "HSE06": 0.0, "r²SCAN": 0.0, "TASK": 0.0, "LAK": 0.0}, {"member": "6.25% of the C sites (3.0×10²¹ cm⁻³)", "note": "In HSE06, r²SCAN, TASK and LAK a band edge isn't well defined.", "HSE06": 0.0, "r²SCAN": 0.0, "TASK": 0.0, "LAK": 0.0}], "agreement": {"margin": 0.15, "all methods": {"on_each_member's_sign": {"agree": 0, "disagree": 0, "too_close_to_tell": 5}, "on_each_pair's_order": {"agree": 0, "disagree": 0, "too_close_to_tell": 10}}, "TASK against r²SCAN": {"on_each_member's_sign": {"agree": 0, "disagree": 0, "too_close_to_tell": 5}, "on_each_pair's_order": {"agree": 0, "disagree": 0, "too_close_to_tell": 10}, "mean_difference": 0.0, "mean_absolute_difference_as_percent_of_the_mean_size": null, "mean_absolute_difference_in_changes_between_members_as_percent_of_their_mean_size": null}, "LAK against r²SCAN": {"on_each_member's_sign": {"agree": 0, "disagree": 0, "too_close_to_tell": 5}, "on_each_pair's_order": {"agree": 0, "disagree": 0, "too_close_to_tell": 10}, "mean_difference": 0.0, "mean_absolute_difference_as_percent_of_the_mean_size": null, "mean_absolute_difference_in_changes_between_members_as_percent_of_their_mean_size": null}, "HSE06 against r²SCAN": {"on_each_member's_sign": {"agree": 0, "disagree": 0, "too_close_to_tell": 4}, "on_each_pair's_order": {"agree": 0, "disagree": 0, "too_close_to_tell": 6}, "mean_difference": 0.0, "mean_absolute_difference_as_percent_of_the_mean_size": null, "mean_absolute_difference_in_changes_between_members_as_percent_of_their_mean_size": null}}}, {"quantity": "the gap between the cell's own filled and empty bands, at the undoped lattice, in eV", "methods_and_checks": ["Plane-wave PAW calculations in VASP 6.6.1 (our patched build) of ordered supercells with the undoped lattice, on r²SCAN's structures (with rVV10 in a layered host), with no spin–orbit coupling. Our own script unfolds their bands onto the host's. It's over the k-points that were run, and counts the dopant's own bands. It's negative where they overlap, and isn't given where the carriers are clearly free or a band is partly filled."], "members": [{"member": "0.926% of the C sites (4.5×10²⁰ cm⁻³)", "note": "In r²SCAN, TASK and LAK other states lie between the host's edges, so the cell's own gap is narrower.", "r²SCAN": 0.884, "TASK": 1.059, "LAK": 1.19}, {"member": "1.56% of the C sites (7.6×10²⁰ cm⁻³)", "note": "In HSE06, r²SCAN, TASK and LAK other states lie between the host's edges, so the cell's own gap is narrower.", "HSE06": 0.976, "r²SCAN": 0.529, "TASK": 0.679, "LAK": 0.817}, {"member": "3.12% of the C sites (1.5×10²¹ cm⁻³)", "note": "In HSE06, r²SCAN, TASK and LAK a band edge isn't well defined.", "HSE06": 0.833, "r²SCAN": 0.386, "TASK": 0.506, "LAK": 0.633}, {"member": "3.7% of the C sites (1.8×10²¹ cm⁻³)", "note": "In HSE06, r²SCAN, TASK and LAK a band edge isn't well defined.", "HSE06": 0.64, "r²SCAN": 0.214, "TASK": 0.338, "LAK": 0.486}, {"member": "6.25% of the C sites (3.0×10²¹ cm⁻³)", "note": "In HSE06, r²SCAN, TASK and LAK a band edge isn't well defined.", "HSE06": 0.283, "r²SCAN": 0.0, "TASK": 0.001, "LAK": 0.008}], "agreement": {"margin": 0.01, "all methods": {"on_each_member's_sign": {"agree": 4, "disagree": 0, "too_close_to_tell": 1}, "on_each_pair's_order": {"agree": 10, "disagree": 0}}, "TASK against r²SCAN": {"on_each_member's_sign": {"agree": 4, "disagree": 0, "too_close_to_tell": 1}, "on_each_pair's_order": {"agree": 10, "disagree": 0}, "mean_difference": 0.114, "mean_absolute_difference_as_percent_of_the_mean_size": 28.3, "mean_absolute_difference_in_changes_between_members_as_percent_of_their_mean_size": 18.1}, "LAK against r²SCAN": {"on_each_member's_sign": {"agree": 4, "disagree": 0, "too_close_to_tell": 1}, "on_each_pair's_order": {"agree": 10, "disagree": 0}, "mean_difference": 0.224, "mean_absolute_difference_as_percent_of_the_mean_size": 55.7, "mean_absolute_difference_in_changes_between_members_as_percent_of_their_mean_size": 30.6}, "HSE06 against r²SCAN": {"on_each_member's_sign": {"agree": 3, "disagree": 0, "too_close_to_tell": 1}, "on_each_pair's_order": {"agree": 6, "disagree": 0}, "mean_difference": 0.401, "mean_absolute_difference_as_percent_of_the_mean_size": 142.0, "mean_absolute_difference_in_changes_between_members_as_percent_of_their_mean_size": 29.2}}}, {"quantity": "the change in the gap between the host's band edges, at the undoped lattice, in eV", "methods_and_checks": ["Plane-wave PAW calculations in VASP 6.6.1 (our patched build) of ordered supercells with the undoped lattice, on r²SCAN's structures (with rVV10 in a layered host), with no spin–orbit coupling. Our own script unfolds their bands onto the host's. None of these functionals has the carriers' dynamical screening, which narrows a real doped crystal's gap, and only the hybrid has part of their exchange. The gap's narrowing by carriers missed our check: for Si in β-Ga₂O₃ and Zn in GaAs, HSE06 gave only about 12% of that inferred from measurements, and the meta-GGAs about 5%. For 11 isovalent dopants in tetrahedral hosts and In₂O₃, HSE06's change of gap, with the lattice free, always had the measured sign, and a median error of 0.02 eV, or 18% (15 to 34% in the meta-GGAs). It missed our check on the differences between one host's dopants. The array's shape matters. For 147 dopants in two shapes of cell, scaled to one concentration, r²SCAN's change of gap differed by a median of 0.012 eV (28% of it), and for one in ten by over 0.04 eV, or more than its own size. The edges are the host's own, at Γ and at X, and each is the mean of any states that the dopant splits, at one k-point of the cell. Its own states, a split-off one or another valley may lie further into the gap."], "members": [{"member": "0.926% of the C sites (4.5×10²⁰ cm⁻³)", "note": "In r²SCAN, TASK and LAK other states lie between the host's edges, so the cell's own gap is narrower.", "r²SCAN": 0.073, "TASK": 0.07, "LAK": 0.058}, {"member": "1.56% of the C sites (7.6×10²⁰ cm⁻³)", "note": "In HSE06, r²SCAN, TASK and LAK other states lie between the host's edges, so the cell's own gap is narrower.", "HSE06": 0.116, "r²SCAN": 0.115, "TASK": 0.111, "LAK": 0.093}, {"member": "3.12% of the C sites (1.5×10²¹ cm⁻³)", "note": "In HSE06, r²SCAN, TASK and LAK a band edge isn't well defined."}, {"member": "3.7% of the C sites (1.8×10²¹ cm⁻³)", "note": "In HSE06, r²SCAN, TASK and LAK a band edge isn't well defined."}, {"member": "6.25% of the C sites (3.0×10²¹ cm⁻³)", "note": "In HSE06, r²SCAN, TASK and LAK a band edge isn't well defined."}], "agreement": {"margin": 0.01, "all methods": {"on_each_member's_sign": {"agree": 2, "disagree": 0}, "on_each_pair's_order": {"agree": 1, "disagree": 0}}, "TASK against r²SCAN": {"on_each_member's_sign": {"agree": 2, "disagree": 0}, "on_each_pair's_order": {"agree": 1, "disagree": 0}, "mean_difference": -0.0035, "mean_absolute_difference_as_percent_of_the_mean_size": 3.7, "mean_absolute_difference_in_changes_between_members_as_percent_of_their_mean_size": 2.4}, "LAK against r²SCAN": {"on_each_member's_sign": {"agree": 2, "disagree": 0}, "on_each_pair's_order": {"agree": 1, "disagree": 0}, "mean_difference": -0.0185, "mean_absolute_difference_as_percent_of_the_mean_size": 19.7, "mean_absolute_difference_in_changes_between_members_as_percent_of_their_mean_size": 16.7}}}, {"quantity": "the change in the gap once the lattice is free, in eV", "methods_and_checks": ["Plane-wave PAW calculations in VASP 6.6.1 (our patched build) of ordered supercells with the undoped lattice, on r²SCAN's structures (with rVV10 in a layered host), with no spin–orbit coupling. Our own script unfolds their bands onto the host's. None of these functionals has the carriers' dynamical screening, which narrows a real doped crystal's gap, and only the hybrid has part of their exchange. The gap's narrowing by carriers missed our check: for Si in β-Ga₂O₃ and Zn in GaAs, HSE06 gave only about 12% of that inferred from measurements, and the meta-GGAs about 5%. For 11 isovalent dopants in tetrahedral hosts and In₂O₃, HSE06's change of gap, with the lattice free, always had the measured sign, and a median error of 0.02 eV, or 18% (15 to 34% in the meta-GGAs). It missed our check on the differences between one host's dopants. The array's shape matters. For 147 dopants in two shapes of cell, scaled to one concentration, r²SCAN's change of gap differed by a median of 0.012 eV (28% of it), and for one in ten by over 0.04 eV, or more than its own size. The edges are the host's own, at Γ and at X, and each is the mean of any states that the dopant splits, at one k-point of the cell. Its own states, a split-off one or another valley may lie further into the gap. To that is added the undoped host's change of gap, in r²SCAN, under the strain that would free the doped cell."], "members": [{"member": "0.926% of the C sites (4.5×10²⁰ cm⁻³)", "note": "In r²SCAN, TASK and LAK other states lie between the host's edges, so the cell's own gap is narrower.", "r²SCAN": 0.079, "TASK": 0.077, "LAK": 0.065}, {"member": "1.56% of the C sites (7.6×10²⁰ cm⁻³)", "note": "In HSE06, r²SCAN, TASK and LAK other states lie between the host's edges, so the cell's own gap is narrower.", "HSE06": 0.128, "r²SCAN": 0.127, "TASK": 0.123, "LAK": 0.104}, {"member": "3.12% of the C sites (1.5×10²¹ cm⁻³)", "note": "In HSE06, r²SCAN, TASK and LAK a band edge isn't well defined."}, {"member": "3.7% of the C sites (1.8×10²¹ cm⁻³)", "note": "In HSE06, r²SCAN, TASK and LAK a band edge isn't well defined."}, {"member": "6.25% of the C sites (3.0×10²¹ cm⁻³)", "note": "In HSE06, r²SCAN, TASK and LAK a band edge isn't well defined."}], "agreement": {"margin": 0.01, "all methods": {"on_each_member's_sign": {"agree": 2, "disagree": 0}, "on_each_pair's_order": {"agree": 1, "disagree": 0}}, "TASK against r²SCAN": {"on_each_member's_sign": {"agree": 2, "disagree": 0}, "on_each_pair's_order": {"agree": 1, "disagree": 0}, "mean_difference": -0.003, "mean_absolute_difference_as_percent_of_the_mean_size": 2.9, "mean_absolute_difference_in_changes_between_members_as_percent_of_their_mean_size": 4.2}, "LAK against r²SCAN": {"on_each_member's_sign": {"agree": 2, "disagree": 0}, "on_each_pair's_order": {"agree": 1, "disagree": 0}, "mean_difference": -0.0185, "mean_absolute_difference_as_percent_of_the_mean_size": 18.0, "mean_absolute_difference_in_changes_between_members_as_percent_of_their_mean_size": 18.8}}}, {"quantity": "the lattice's mean linear strain over the dopants' density, in Å³", "methods_and_checks": ["r²SCAN in VASP 6.6.1 (our patched build): the stress of an ordered supercell, relaxed at the undoped lattice, over the host's stiffness. Against measured lattices, for 17 dopants in Si, Ge, diamond, GaAs, GaSb and two oxides, the median error in the strain over the dopants' density was 0.25 Å³, or 9%, with every sign right, which passed our check. In those oxides, Nb's in SrTiO₃ was 1% too large, and Sn's in In₂O₃ 37% too small. It has no layered host."], "members": [{"member": "0.926% of the C sites (4.5×10²⁰ cm⁻³)", "note": "In r²SCAN, TASK and LAK other states lie between the host's edges, so the cell's own gap is narrower.", "r²SCAN": 7.84}, {"member": "1.56% of the C sites (7.6×10²⁰ cm⁻³)", "note": "In HSE06, r²SCAN, TASK and LAK other states lie between the host's edges, so the cell's own gap is narrower.", "r²SCAN": 8.02}, {"member": "3.12% of the C sites (1.5×10²¹ cm⁻³)", "note": "In HSE06, r²SCAN, TASK and LAK a band edge isn't well defined.", "r²SCAN": 8.0}, {"member": "3.7% of the C sites (1.8×10²¹ cm⁻³)", "note": "In HSE06, r²SCAN, TASK and LAK a band edge isn't well defined.", "r²SCAN": 8.22}, {"member": "6.25% of the C sites (3.0×10²¹ cm⁻³)", "note": "In HSE06, r²SCAN, TASK and LAK a band edge isn't well defined.", "r²SCAN": 8.06}]}]}